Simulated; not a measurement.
{"formula": "CaI2", "space_group": "P-3m1", "property": "refractive index and optical absorption", "method": {"name": "r²SCAN+rVV10 by independent particles, moved to HSE06's gap, without excitons, local fields, phonons or spin–orbit coupling", "program": "dft", "known_error": "In our tests on 54 crystals with direct gaps over 1.2 eV, it missed the refractive index measured below the gap by 3% on average, while Abbe numbers were about a quarter too high, and absorption near the edge was often only half the measured."}, "notes": ["Local fields would lower the index and the absorption most for light polarised perpendicular to its layers. In our tests on four layered semiconductors, that index less the one within the layers was 0.2 to 0.6 too high, so a large birefringence may be half the real one, and a small one many times too small or of the wrong sign. If p, d or f levels of I form a band edge, spin–orbit coupling mixes them, which can brighten a weak or forbidden transition, though not one that parity forbids.", "The onsets rest on HSE06's gap, which is too narrow in such halides, and leave out excitons, which lower a real edge and so take back part of that error. In our tests on five, that gap lay from 1.5 eV under the measured edge of absorption to 0.3 above it.", "Coordinates of k are in the reciprocal axes of the conventional cell.", "The remaining notes are on the crystal's structure and ground state.", "The gap of a halide in r²SCAN+rVV10 is typically 25 to 35% too narrow, by our tests.", "With spin–orbit coupling a gap in r²SCAN+rVV10 is usually too narrow, so it needn't be nearer the real one than the gap without."], "caution": "Some of these results are doubtful; see the notes after them.", "values": {"refractive_index_at_long_wavelengths": 1.94, "electronic_permittivity": 3.77, "refractive_index_at_589_nm": 2.0, "refractive_index_at_589_nm_by_polarisation": {"across c": 2.01, "along c": 1.98}, "birefringence_at_long_wavelengths": 0.019, "birefringence_at_589_nm": 0.022, "abbe_number": 24, "onset_of_direct_absorption_at_1_per_μm_eV": 5.21, "onset_above_band_gap_eV": 0.65, "onset_of_direct_absorption_at_10_per_μm_eV": 5.31, "direct_absorption_at_589_nm_per_μm": 0, "efficiency_of_an_ideal_solar_cell_0.5_μm_thick_by_direct_absorption_percent": 0.0}, "measured": ["Measured: refractive index 1.8 (at 410 nm).", "Measured: refractive index 1.743 (at 589 nm, in the basal plane).", "Measured: refractive index 1.652 (at 589 nm, along c)."], "structure": {"cell": {"a": 4.468, "c": 6.975}, "sites": [["Ca", "1a", 0, 0, 0], ["I", "2d", "1/3", "2/3", 0.254]], "relaxed_in": "r²SCAN+rVV10", "starting_structure": "a calculated one from the Materials Project"}, "ground_state": {"method": "r²SCAN+rVV10", "program": "dft", "energy_above_hull_meV_per_atom": 0, "magnetic_order": "none"}, "notes_on_the_results": {"notes": ["Every transition is moved up by 0.53 eV, which makes the least direct gap 5.21 eV, as in HSE06. The band gap in HSE06 is 4.55 eV, and without phonons nothing is absorbed between the two.", "The transition across r²SCAN+rVV10's least direct gap, at a point near k = (0, 0.33, 0.17), is weak: its Kane energy 2|p|²/m is 0.77 eV, as a mean over polarisations (0.44 across c and 1.4 along c). The first transition at that point whose mean Kane energy is 1 eV or more lies 0.17 eV higher. But absorption is strong just above that gap, so the transition across the least direct gap doesn't describe the edge.", "Up to 12 eV, the mean ε₂, smoothed, has peaks of 6.1 at 5.7 eV, 7.6 at 7.7 eV and 3.7 at 10.1 eV.", "Spin–orbit coupling, which is left out, narrows the least direct gap by 0.31 eV, and may move the onsets by as much.", "The remaining notes are on the crystal's structure and ground state.", "Learned potentials relaxed some other structures of this formula and put them higher, and DFT didn't calculate them, so one may still be lower."]}, "run_times": {"this_property": ["HSE06 single point with band energies (3 atoms, 75 k-points, bands at 4 k-points): 9 s on 16 vCPUs (AMD EPYC).", "r²SCAN+rVV10 single point with independent-particle optics, 2 runs (3 atoms, 196 k-points): 9 s (1 k-point for the optics, 17 empty bands) and 77 s (26 empty bands) on 4 vCPUs (AMD EPYC).", "Together these used 8.1 vCPU-minutes."]}}